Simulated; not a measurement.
{"material": "amorphous SiO₂/largely crystalline HfO₂ with an oxide layer of 75% Ga and 25% C", "family": "dipole layers between amorphous silica and largely crystalline hafnia", "design": {"dopant": "C", "codopant": "Ga", "share": 75}, "added_cations_1e14_per_cm2": {"C": 1.81, "Ga": 5.44}, "method": "Learned potentials made this structure. NEP89 quenched the two films, and PET-MAD relaxed them, and then, with every mass set to 25 u, melted the middle of the stack at 5000 K, held it at 3200 K for 4.5 ps, cooled it to 1400 K in 9 ps and then to 100 K, and relaxed it. r²SCAN at 500 eV (PAW, Γ point, dipole correction) then relaxed it for up to 12 steps, towards 0.12 eV/Å. Atoms tagged 0 stayed where the potentials put them, and those tagged 2 moved as one body. The undoped stacks' and crystalline oxides' values were calculated beforehand in the DFT code, with the same PAW files. A threshold shift is the vacuum step of a blank, which is the same stack with a layer of HfO₂, less this stack's. In trials with C alone, no chain of bonds joined the silica to the hafnia in 12 of 16 cells. The shift of such a cell is that of two separate faces with the oxide between them, and not of a bonded gate stack. About half of the carbon was free CO₂.", "check_against_measurements": "This method missed its check: for six elements, differences between mean shifts were 0.32 V off, where 0.25 was allowed and predicting no change gives 0.44. That supports a large change's direction, and not its size. The other quantities are unchecked. No measured shift was compared for C. No measured shift was compared for Ga.", "limits": "There is no silicon channel, gate metal or fixed charge, and the layer was put at the interface by hand. The potentials have no explicit long-range electrostatics. PET-MAD's energies favour large dipoles more than r²SCAN's do, so it probably exaggerates differences between layers. The slab's free faces can set its gap. The melt's height is fixed by an assumed volume for each oxide, which the added thickness mostly repeats.", "note": "This is one small glass. Its step scatters from glass to glass by 0.6 to 1.2 V, depending on the layer, so only the mean of many is a prediction. A state's shares are as the DFT code divides it among the atoms, and another division would give other shares.", "zero_of_the_shifts": "The blank only adds HfO₂ to HfO₂, which should shift nothing, yet its vacuum step lies 0.26 ± 0.05 V from that of the stack with no layer, for an unknown cause. So the zero of these shifts is unsure by about that much, and those from the blank were mostly more negative than the measured ones.", "threshold_shift_of_all_cells_V": {"mean": 0.051, "standard_error": 0.082, "cells": 126, "mean_from_the_stack_with_no_layer": 0.314}, "r2SCAN": {"vacuum_step_hafnia_less_silica_eV": -1.53, "slab_gap_eV": 3.969, "highest_filled_state_shares": {"O": 0.95, "Si": 0.0, "Hf": 0.05, "C": 0.0, "Ga": 0.0}, "lowest_empty_state_shares": {"O": 0.53, "Si": 0.02, "Hf": 0.12, "C": 0.03, "Ga": 0.3}, "threshold_shift_V": 0.069, "largest_force_left_eV_per_angstrom": 0.101, "dopants": {"C": {"effective_coordination_number": 2.99, "oxygen_bond_angstrom": 1.287, "share_of_its_oxygens_on_Si": 0.0, "share_of_its_oxygens_on_Hf": 0.33}, "Ga": {"effective_coordination_number": 3.75, "oxygen_bond_angstrom": 1.852, "share_of_its_oxygens_on_Si": 0.25, "share_of_its_oxygens_on_Hf": 0.45}}, "Si_O_Si_bridges": 45, "oxygens_on_one_Si": 6, "O_O_bonds": 0}, "structure_from_the_learned_potentials": {"cell_angstrom": [10.5, 10.5, 29.0], "elements": "O Si O O O O O O O O O O O Si Si Si O O Si Si O O O O Si Si O Si Si O Si O Si O O O O Si O Si Si O O O Si O O O O O Si O O O O O O O Si O Si O Si O O Si Si Si Si O O O Hf O O Hf Hf O O O O O O O O O O O O Hf O O O Hf O Hf O O O O O O Hf O Hf O O Hf Hf Hf O O Hf O O O Hf Hf O O O O Hf O Hf Hf O Hf O Hf O Hf O O Hf Hf O O O Hf O O O Hf O O C Ga O Ga Ga Ga O O O Ga O O O C O Ga O O O", "tags": "011001110001000011001101111100011001001110000010100101100001111000110011111211222221112122211112112122211122112122221122112121221122211222111212111111111111111111111", "positions_angstrom": [[9.02, 7.674, 6.04], [9.992, 8.024, 11.341], [5.533, 6.158, 10.277], [6.569, 7.898, 8.65], [5.704, 0.952, 7.692], [3.981, 4.512, 15.379], [1.972, 6.63, 14.003], [2.802, 1.658, 9.624], [7.184, 9.766, 6.102], [5.627, 4.313, 5.474], [6.888, 3.154, 7.359], [0.782, 2.568, 10.86], [9.786, 10.264, 6.0], [10.114, 6.482, 6.378], [3.222, 9.884, 6.32], [6.782, 3.162, 5.73], [0.39, 9.29, 11.905], [4.323, 8.574, 14.686], [4.653, 4.762, 6.74], [9.652, 3.538, 6.014], [4.984, 7.017, 12.643], [2.335, 6.643, 11.308], [3.261, 10.345, 7.872], [5.599, 2.862, 9.753], [5.854, 5.888, 11.834], [1.664, 6.556, 9.766], [2.077, 9.727, 10.061], [1.415, 6.155, 12.583], [9.175, 4.836, 8.636], [6.327, 1.685, 5.24], [5.993, 0.391, 6.168], [7.232, 9.998, 10.302], [1.912, 9.782, 11.669], [0.166, 2.249, 5.873], [3.303, 5.57, 6.315], [0.388, 7.472, 10.066], [5.41, 5.811, 7.706], [2.508, 6.942, 6.732], [3.002, 8.922, 12.534], [4.976, 3.051, 11.253], [7.758, 8.807, 9.347], [2.224, 7.022, 8.325], [3.272, 8.268, 6.24], [9.987, 6.098, 7.97], [8.67, 9.215, 6.53], [1.891, 0.118, 5.699], [8.613, 7.952, 10.448], [4.352, 3.371, 7.576], [5.33, 1.667, 11.971], [10.084, 5.055, 5.568], [0.534, 0.724, 6.402], [9.582, 4.411, 10.156], [1.067, 7.062, 6.021], [2.194, 0.819, 12.127], [5.498, 4.329, 12.078], [8.748, 9.251, 8.152], [8.274, 3.358, 5.159], [9.363, 3.619, 7.598], [5.638, 2.512, 8.165], [3.362, 3.21, 11.462], [5.909, 0.749, 13.129], [5.59, 9.62, 12.627], [0.555, 4.148, 10.752], [4.597, 10.316, 5.6], [0.81, 0.624, 8.032], [6.348, 6.304, 8.905], [2.296, 2.071, 11.104], [4.488, 8.48, 13.08], [2.168, 0.381, 8.922], [7.698, 5.417, 8.9], [7.508, 0.647, 13.094], [1.487, 4.931, 9.665], [8.905, 7.84, 19.563], [6.886, 0.894, 16.974], [7.147, 8.757, 20.181], [1.912, 0.81, 23.409], [1.885, 9.984, 19.677], [2.191, 4.265, 17.941], [3.662, 7.208, 23.84], [3.661, 10.016, 23.781], [7.16, 10.017, 23.789], [7.163, 1.959, 23.839], [3.662, 4.766, 23.786], [6.699, 9.101, 15.839], [8.698, 8.458, 12.845], [3.662, 8.788, 20.193], [8.902, 4.813, 21.833], [5.736, 4.036, 18.056], [8.911, 7.534, 22.025], [8.911, 0.812, 23.411], [5.41, 10.061, 21.827], [5.039, 9.263, 17.945], [0.279, 1.988, 15.131], [5.493, 10.117, 19.776], [2.0, 8.769, 18.173], [1.912, 6.06, 23.413], [6.732, 1.082, 19.703], [6.659, 6.168, 15.72], [8.901, 10.061, 21.827], [10.375, 6.13, 19.422], [7.16, 4.768, 23.794], [5.411, 4.812, 21.832], [5.413, 0.811, 23.413], [7.668, 6.136, 19.592], [3.035, 2.307, 18.416], [1.442, 1.018, 18.426], [3.662, 1.956, 23.839], [0.163, 3.397, 22.313], [2.377, 8.22, 15.283], [1.807, 5.015, 19.756], [1.91, 4.808, 21.831], [0.751, 9.242, 15.225], [3.664, 8.646, 22.31], [1.913, 2.282, 22.021], [5.412, 7.533, 22.028], [1.909, 10.057, 21.826], [5.75, 5.314, 19.622], [7.041, 2.415, 18.34], [0.16, 10.016, 23.779], [0.163, 7.208, 23.839], [7.096, 3.724, 20.177], [3.339, 3.476, 20.079], [0.162, 8.645, 22.309], [2.716, 6.801, 16.704], [7.162, 3.402, 22.316], [9.054, 4.541, 19.682], [7.163, 7.21, 23.841], [3.663, 3.397, 22.313], [8.749, 3.328, 18.16], [5.013, 10.49, 16.185], [0.164, 1.957, 23.838], [8.911, 6.063, 23.416], [5.414, 2.284, 22.027], [5.549, 6.762, 18.114], [3.686, 7.689, 18.408], [5.413, 6.062, 23.417], [8.912, 2.285, 22.025], [0.161, 4.767, 23.784], [7.39, 6.012, 12.192], [0.971, 0.367, 16.375], [4.612, 1.991, 17.092], [1.912, 7.531, 22.023], [0.307, 3.643, 20.209], [7.162, 8.651, 22.313], [0.961, 4.626, 12.269], [10.32, 6.771, 12.452], [1.112, 2.836, 15.578], [6.691, 7.602, 16.956], [8.51, 5.423, 14.713], [8.576, 6.674, 13.318], [2.49, 4.994, 16.229], [8.102, 10.002, 16.711], [9.684, 0.133, 17.099], [2.08, 2.296, 16.285], [5.203, 1.032, 14.517], [5.214, 3.654, 16.257], [3.002, 10.138, 16.163], [3.732, 0.748, 19.538], [0.095, 8.886, 20.158], [7.372, 5.192, 15.305], [3.624, 6.09, 19.647], [7.593, 9.658, 12.05], [1.046, 4.092, 15.381], [6.965, 3.98, 15.449], [8.31, 8.226, 17.687]]}, "structure_after_r2SCAN": {"cell_angstrom": [10.5, 10.5, 29.0], "elements": "O Si O O O O O O O O O O O Si Si Si O O Si Si O O O O Si Si O Si Si O Si O Si O O O O Si O Si Si O O O Si O O O O O Si O O O O O O O Si O Si O Si O O Si Si Si Si O O O Hf O O Hf Hf O O O O O O O O O O O O Hf O O O Hf O Hf O O O O O O Hf O Hf O O Hf Hf Hf O O Hf O O O Hf Hf O O O O Hf O Hf Hf O Hf O Hf O Hf O O Hf Hf O O O Hf O O O Hf O O C Ga O Ga Ga Ga O O O Ga O O O C O Ga O O O", "tags": "011001110001000011001101111100011001001110000010100101100001111000110011111211222221112122211112112122211122112122221122112121221122211222111212111111111111111111111", "positions_angstrom": [[9.02, 7.674, 6.04], [9.98, 8.071, 11.346], [5.535, 6.155, 10.276], [6.569, 7.898, 8.65], [5.704, 0.952, 7.692], [3.843, 4.514, 15.353], [1.943, 6.602, 13.988], [2.8, 1.669, 9.606], [7.184, 9.766, 6.102], [5.627, 4.313, 5.474], [6.888, 3.154, 7.359], [0.788, 2.581, 10.848], [9.786, 10.264, 6.0], [10.114, 6.482, 6.378], [3.222, 9.884, 6.32], [6.782, 3.162, 5.73], [0.377, 9.35, 11.888], [4.321, 8.577, 14.671], [4.653, 4.762, 6.74], [9.652, 3.538, 6.014], [4.945, 7.032, 12.616], [2.308, 6.656, 11.303], [3.261, 10.345, 7.872], [5.608, 2.869, 9.755], [5.844, 5.904, 11.836], [1.639, 6.576, 9.761], [2.1, 9.741, 10.072], [1.375, 6.165, 12.565], [9.175, 4.836, 8.636], [6.327, 1.685, 5.24], [5.993, 0.391, 6.168], [7.219, 10.032, 10.271], [1.909, 9.819, 11.674], [0.166, 2.249, 5.873], [3.303, 5.57, 6.315], [0.377, 7.51, 10.07], [5.41, 5.811, 7.706], [2.508, 6.942, 6.732], [2.972, 8.94, 12.562], [4.969, 3.076, 11.246], [7.745, 8.822, 9.339], [2.224, 7.022, 8.325], [3.272, 8.268, 6.24], [9.987, 6.098, 7.97], [8.67, 9.215, 6.53], [1.891, 0.118, 5.699], [8.604, 7.985, 10.448], [4.352, 3.371, 7.576], [5.25, 1.681, 11.975], [10.084, 5.055, 5.568], [0.534, 0.724, 6.402], [9.557, 4.403, 10.156], [1.067, 7.062, 6.021], [2.218, 0.854, 12.117], [5.509, 4.34, 12.082], [8.748, 9.251, 8.152], [8.274, 3.358, 5.159], [9.363, 3.619, 7.598], [5.638, 2.512, 8.165], [3.352, 3.265, 11.419], [5.871, 0.765, 13.113], [5.57, 9.641, 12.602], [0.527, 4.154, 10.748], [4.597, 10.316, 5.6], [0.81, 0.624, 8.032], [6.348, 6.304, 8.905], [2.306, 2.101, 11.083], [4.484, 8.499, 13.065], [2.168, 0.381, 8.922], [7.698, 5.417, 8.9], [7.468, 0.714, 13.067], [1.451, 4.952, 9.664], [8.696, 7.789, 19.628], [6.82, 0.808, 17.048], [6.904, 8.729, 20.2], [1.656, 0.788, 23.412], [1.661, 10.001, 19.667], [2.014, 4.254, 17.923], [3.405, 7.187, 23.844], [3.405, 9.994, 23.785], [6.904, 9.996, 23.792], [6.907, 1.937, 23.843], [3.406, 4.744, 23.79], [6.614, 9.073, 15.85], [8.683, 8.526, 12.828], [3.411, 8.782, 20.188], [8.646, 4.791, 21.836], [5.488, 4.101, 18.066], [8.654, 7.512, 22.028], [8.655, 0.79, 23.415], [5.154, 10.039, 21.831], [4.888, 9.228, 17.936], [0.24, 1.912, 15.142], [5.291, 10.081, 19.785], [1.798, 8.838, 18.124], [1.656, 6.039, 23.417], [6.464, 1.087, 19.743], [6.473, 6.156, 15.844], [8.644, 10.04, 21.83], [10.128, 6.087, 19.429], [6.903, 4.746, 23.798], [5.154, 4.79, 21.835], [5.157, 0.789, 23.416], [7.43, 6.11, 19.63], [2.915, 2.296, 18.388], [1.295, 1.057, 18.414], [3.405, 1.935, 23.842], [-0.094, 3.375, 22.316], [2.356, 8.216, 15.216], [1.553, 4.964, 19.748], [1.653, 4.786, 21.834], [0.74, 9.226, 15.134], [3.407, 8.624, 22.314], [1.656, 2.26, 22.025], [5.156, 7.512, 22.031], [1.653, 10.035, 21.829], [5.506, 5.321, 19.653], [6.721, 2.392, 18.347], [-0.097, 9.994, 23.782], [-0.094, 7.187, 23.842], [6.828, 3.7, 20.186], [3.089, 3.444, 20.081], [-0.094, 8.624, 22.312], [2.584, 6.807, 16.685], [6.906, 3.38, 22.319], [8.786, 4.492, 19.677], [6.907, 7.188, 23.845], [3.406, 3.376, 22.316], [8.427, 3.322, 18.144], [4.972, 10.461, 16.17], [-0.093, 1.935, 23.841], [8.654, 6.041, 23.42], [5.158, 2.262, 22.03], [5.33, 6.782, 18.189], [3.46, 7.692, 18.416], [5.157, 6.04, 23.42], [8.656, 2.264, 22.028], [-0.096, 4.745, 23.788], [7.37, 6.066, 12.219], [0.925, 0.286, 16.375], [4.624, 2.001, 17.123], [1.656, 7.509, 22.027], [0.042, 3.613, 20.209], [6.905, 8.629, 22.316], [0.91, 4.645, 12.26], [10.293, 6.817, 12.463], [1.075, 2.773, 15.57], [6.482, 7.628, 17.033], [8.361, 5.575, 14.78], [8.536, 6.761, 13.341], [2.362, 4.994, 16.225], [8.02, 9.93, 16.78], [9.653, -0.035, 17.066], [2.071, 2.256, 16.256], [5.182, 1.019, 14.517], [5.12, 3.732, 16.235], [2.962, 10.104, 16.152], [3.541, 0.728, 19.513], [-0.119, 8.858, 20.162], [7.234, 5.26, 15.35], [3.341, 6.094, 19.643], [7.609, 9.744, 12.017], [0.966, 4.027, 15.37], [6.865, 4.028, 15.423], [8.118, 8.199, 17.762]]}, "run_times": ["melt and quench of 2 cells with the learned potential PET-MAD, 64 runs (165 atoms): 2,053 to 5,381 s each on 4 vCPUs (AMD EPYC, Intel Xeon).", "r²SCAN relaxation, 126 runs (165 atoms): 139 to 1,157 s each on 16 vCPUs (AMD EPYC, Intel Xeon).", "HSE06 single point, 4 runs (165 atoms): 400 to 751 s each on 16 vCPUs (AMD EPYC, Intel Xeon)."]}